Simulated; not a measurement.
{"formula": "K2Hf(AsO4)2", "space_group": "P-3", "property": "relaxed structure and formation energy", "method": {"name": "r²SCAN", "program": "dft", "known_error": "On oxides and halides in our tests, it missed measured formation enthalpies by 0.07 eV per atom and volumes by 1% on average. Its competing phases and elements may have used any of our builds. Put on one zero, their energies agreed within 0.13 meV per atom in nine of ten, but about one magnetic run in fifty ended in another state."}, "notes": ["A learned potential took the relaxation's first steps, and DFT finished it. No distortion of lower symmetry was looked for, except any that an order of spins or orbitals brings, so the crystal may be unstable against one.", "The values with spin–orbit coupling rest on a further run, with no atom moved. All the others leave it out.", "The hull is built from a list of measured and predicted phases of these elements, in the same method. Most of those were relaxed by a learned potential and then loosely by DFT, which in a few left the potential's cell as it was.", "In our tests the cohesive energies of 22 transition metals missed by 0.4 eV per atom on average, and a compound carries its elements' errors in proportion.", "A label such as O1 counts that element's sites, in the structure's order.", "The formation energy is relative to bcc K, hcp Hf, black As (not its usual form) and O₂ molecules.", "Our list of phases has no other structure of this formula, so none was compared.", "The gap in r²SCAN is typically 20 to 30% too narrow, by our tests."], "structure": {"cell": {"a": 5.257, "c": 9.311}, "sites": [["K", "2d", "1/3", "2/3", 0.3524], ["Hf", "1a", 0, 0, 0], ["As", "2d", "1/3", "2/3", 0.8096], ["O", "2d", "1/3", "2/3", 0.6314], ["O", "6g", 0.0535, 0.343, 0.8696]], "relaxed_in": "r²SCAN", "before_relaxation": {"source": "a calculated one, made by putting other elements into a structure from the Materials Project or the Crystallography Open Database and relaxing it with the learned potential PET-OMat", "space_group": "P-3", "cell": {"a": 5.364, "c": 9.376}, "sites": [["K", "2d", "1/3", "2/3", 0.351], ["Hf", "1a", 0, 0, 0], ["As", "2d", "1/3", "2/3", 0.8099], ["O", "2d", "1/3", "2/3", 0.6297], ["O", "6g", 0.0592, 0.3395, 0.87]]}}, "values": {"formation_energy_eV_per_atom": -2.202, "energy_above_hull_meV_per_atom": 0, "cohesive_energy_eV_per_atom": 5.01, "band_gap_eV": 4.99, "gap_is_direct": false, "least_direct_gap_eV": 5.05, "density_g_per_cm3": 3.98, "volume_Å3_per_atom": 17.14, "magnetic_order": "none", "formation_energy_with_spin_orbit_eV_per_atom": -2.201, "band_gap_with_spin_orbit_eV": 4.99, "least_direct_gap_with_spin_orbit_eV": 5.03, "dimensions_of_bonding": 3, "is_polar": false, "nearest_neighbours_Å": {"As–O": 1.66, "Hf–O": 2.07, "K–O": 2.6}, "neighbours": {"K": "7 O (1 at 2.60, 3 at 2.88 and 3 at 3.04 Å)", "Hf": "6 O at 2.07 Å [HfO₆ octahedron]", "As": "4 O (1 at 1.66 and 3 at 1.69 Å) [AsO₄ tetrahedron]", "O1": "1 As at 1.66 Å and 4 K (1 at 2.60 and 3 at 3.04 Å)", "O2": "1 As at 1.69 Å, 1 Hf at 2.07 Å (As–O–Hf 138°) and 1 K at 2.88 Å"}, "shortest_distances_of_other_pairs_Å": {"K–As": 3.39}, "lowest_mixture_of_other_formulas": [{"formula": "K5As3O10", "space_group": "P2_12_12_1", "share_of_atoms": 0.346, "formation_energy_eV_per_atom": -1.796, "structure_is_from": "the Materials Project"}, {"formula": "KHf2(AsO4)3", "space_group": "R-3c", "share_of_atoms": 0.346, "formation_energy_eV_per_atom": -2.313, "structure_is_by_analogy": true}, {"formula": "KHfO(AsO4)", "space_group": "Pna2_1", "share_of_atoms": 0.308, "formation_energy_eV_per_atom": -2.512, "structure_is_by_analogy": true}], "energy_above_that_mixture_meV_per_atom": -7}, "notes_on_the_results": {"notes": ["Through its 6 O, Hf shares corners with 6 As. Through its 4 O, As shares corners with 3 Hf. That count leaves out K.", "The relaxed crystal is itself among the listed phases, one built by analogy with a form of K₂HfP₂O₈.", "No moments survive from a start with parallel spins.", "The band gap is indirect, from a point near k = (0.33, 0.33, 0.11) to Γ. The least direct gap lies at Γ. Here k is in the reciprocal axes of the conventional cell."]}, "run_times": {"relaxation_and_ground_state": ["The learned potential PET-MAD, first guess at the structure, which DFT may not use (13 atoms): 8 s on 4 vCPUs (AMD EPYC).", "r²SCAN single point, 3 runs (13 atoms): from 7 s (36 k-points) to 18 s (48 k-points, spin-polarised) on 4 vCPUs (Intel Xeon), summing to 40 s.", "r²SCAN relaxation (13 atoms, 48 k-points, 6 steps): 14 s on 4 vCPUs (Intel Xeon).", "r²SCAN single point with band energies, 3 runs (13 atoms, 48 k-points): from 7 s (bands at 41 k-points) to 16 s (bands at 53 k-points) on 4 vCPUs, summing to 38 s.", "r²SCAN+SOC single point with band energies (13 atoms, 36 k-points, bands at 9 k-points): 9 s on 16 vCPUs (Intel Xeon).", "Together these used 9.1 vCPU-minutes."]}}